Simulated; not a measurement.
{"formula": "CaCu5Al2", "space_group": "Immm", "property": "Bader charges", "method": {"name": "r²SCAN, with Bader's analysis of the density", "program": "our DFT code", "known_error": "In our tests on over 100 crystals, our DFT code's and VASP's mean charges of an element differed by 0.01 e in the median, and by about 0.3 e at most, in perchlorates, where our DFT code's match a calculation with all the electrons."}, "notes": ["Sites are numbered by element in the order of the structure's list, and are given only where an element's atoms differ by 0.05 e or more.", "A Bader charge is not an oxidation state: in a salt it's usually smaller, and in an alloy it also counts how the atoms share the space.", "Our own script averages the atoms' charges, and gives any maximum of the density on a bond between two like atoms of a non-metal or metalloid to those atoms.", "Electrons between the atoms, as in an electride, count as an atom's unless the density has a maximum there."], "values": {"mean_charges_e": {"Ca": 1.38, "Cu": -0.77, "Al": 1.25}, "charges_of_unlike_sites_e": {"Cu1": -0.56, "Cu2": -0.83}, "mean_basin_volumes_Å3": {"Ca": 13.6, "Cu": 17.9, "Al": 10.9}}, "structure": {"cell": {"a": 3.76, "b": 6.641, "c": 10.011}, "sites": [["Ca", "2a", 0, 0, 0], ["Cu", "2d", 0.5, 0, 0.5], ["Cu", "8l", 0, 0.1844, 0.3717], ["Al", "4j", 0.5, 0, 0.2549]], "relaxed_in": "r²SCAN", "starting_structure": "a calculated one from the Alexandria database"}, "ground_state": {"method": "r²SCAN", "program": "our DFT code", "energy_above_hull_meV_per_atom": 163, "magnetic_order": "none"}, "run_times": {"this_property": ["Our DFT code, r²SCAN single point with Bader charges (8 atoms, 675 k-points): 64 s on 4 vCPUs (Intel Xeon)."]}}